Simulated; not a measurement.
{"formula": "C10H8N2O", "space_group": "P-1", "property": "relaxed structure and formation energy", "method": {"name": "r²SCAN+rVV10", "program": "dft", "known_error": "On molecular and organic crystals with hydrogen in our tests, none with a Hubbard U, it put 14 formation energies 0.1 eV per atom below their measured enthalpies, and made volumes 5% too small, on average. Its competing phases and elements may have used any of our builds. Put on one zero, their energies agreed within 0.13 meV per atom in nine of ten, but about one magnetic run in fifty ended in another state."}, "notes": ["The hull is built from a list of measured and predicted phases of these elements, in the same method. Most of those were relaxed by a learned potential and then loosely by DFT, which in a few left the potential's cell as it was.", "The formation energy leaves out zero-point energy, which matters with so much hydrogen.", "The cohesive energy is relative to free atoms, and not to free molecules.", "An organic compound can lie far above the hull and still keep, since its bonds change only over high barriers.", "The groups are judged by their atoms' distances, and leave out bonds to metals.", "A label such as C1 counts that element's sites, in the structure's order.", "The formation energy is relative to graphite, H₂ molecules, O₂ molecules and N₂ molecules.", "Our list of phases has no other structure of this formula, so none was compared.", "In a crystal of molecules, the gap in r²SCAN+rVV10 was typically 35 to 45% narrower than by G₀W₀ in our tests."], "structure": {"cell": {"a": 6.938, "b": 7.748, "c": 8.792, "alpha": 72.72, "beta": 74.33, "gamma": 68.39}, "sites": [["C", "2i", 0.1315, 0.3765, 0.1852], ["C", "2i", 0.1807, 0.1916, 0.1443], ["C", "2i", 0.2223, 0.16, -0.0067], ["C", "2i", 0.2292, 0.8666, 0.2619], ["C", "2i", 0.234, 0.7292, 0.4192], ["C", "2i", 0.2655, 0.9742, 0.9714], ["C", "2i", 0.2703, 0.8273, 0.114], ["C", "2i", 0.2999, 0.0826, 0.676], ["C", "2i", 0.3041, 0.9363, 0.8171], ["C", "2i", 0.3405, 0.7506, 0.8021], ["H", "2i", 0.0349, 0.5749, 0.7592], ["H", "2i", 0.087, 0.7764, 0.5024], ["H", "2i", 0.1627, 0.4809, 0.0755], ["H", "2i", 0.2246, 0.3617, 0.2732], ["H", "2i", 0.2261, 0.2786, 0.8907], ["H", "2i", 0.2563, 0.5877, 0.4059], ["H", "2i", 0.314, 0.6801, 0.1078], ["H", "2i", 0.3638, 0.7227, 0.4712], ["O", "2i", 0.1796, 0.048, 0.2772], ["N", "2i", 0.2945, 0.2067, 0.5622], ["N", "2i", 0.3681, 0.5952, 0.7963]], "relaxed_in": "r²SCAN+rVV10", "before_relaxation": {"source": "a measured one from the Crystallography Open Database", "space_group": "P-1", "cell": {"a": 7.249, "b": 7.871, "c": 9.035, "alpha": 73, "beta": 74.36, "gamma": 68.16}, "sites": [["C", "2i", 0.1352, 0.3718, 0.1974], ["C", "2i", 0.1848, 0.1917, 0.1531], ["C", "2i", 0.2214, 0.1619, 0.0075], ["C", "2i", 0.2386, 0.871, 0.263], ["C", "2i", 0.2468, 0.7327, 0.4154], ["C", "2i", 0.2627, 0.9812, 0.9825], ["C", "2i", 0.2757, 0.8337, 0.1203], ["C", "2i", 0.2841, 0.0926, 0.6971], ["C", "2i", 0.2949, 0.945, 0.8336], ["C", "2i", 0.3293, 0.7631, 0.8155], ["H", "2i", 0.0044, 0.5889, 0.7536], ["H", "2i", 0.1187, 0.7656, 0.4845], ["H", "2i", 0.1592, 0.4647, 0.1049], ["H", "2i", 0.2186, 0.3569, 0.2698], ["H", "2i", 0.2195, 0.262, 0.9215], ["H", "2i", 0.2765, 0.61, 0.3978], ["H", "2i", 0.3102, 0.7106, 0.1109], ["H", "2i", 0.3504, 0.7332, 0.4626], ["O", "2i", 0.1895, 0.0482, 0.2821], ["N", "2i", 0.273, 0.2135, 0.5896], ["N", "2i", 0.3572, 0.6121, 0.8055]]}}, "values": {"formation_energy_eV_per_atom": -0.007, "energy_above_hull_meV_per_atom": 287, "cohesive_energy_eV_per_atom": 5.16, "band_gap_eV": 2.54, "gap_is_direct": false, "least_direct_gap_eV": 2.58, "density_g_per_cm3": 1.39, "volume_Å3_per_atom": 9.82, "magnetic_order": "none", "covalent_groups_of_non_metals_per_formula_unit": {"C10H8N2O": 1}, "dimensions_of_bonding": 0, "is_polar": false, "nearest_neighbours_Å": {"C–H": 1.08, "C–N": 1.16, "C–O": 1.35, "C–C": 1.36}, "neighbours": {"C1 and C5": "3 H at 1.09 Å and 1 C at 1.47 to 1.48 Å", "C2 and C4": "1 O at 1.35 to 1.36 Å and 2 C at 1.36 to 1.48 Å", "C3 and C7": "1 H at 1.08 Å and 2 C at 1.36 to 1.42 Å (C–C–C 120 to 121°)", "C6 and C9": "3 C at 1.41 to 1.42 Å", "C8 and C10": "1 N at 1.16 Å and 1 C at 1.41 Å (N–C–C 177 to 178°)", "H1, H2, H3, H4, H5, H6, H7 and H8": "1 C at 1.08 to 1.09 Å", "O": "2 C at 1.35 and 1.36 Å (121° apart)", "N1 and N2": "1 C at 1.16 Å"}, "lowest_mixture_of_other_formulas": [{"formula": "C", "share_of_atoms": 0.476}, {"formula": "NH3·H2O", "space_group": "Pbca", "share_of_atoms": 0.333, "formation_energy_eV_per_atom": -0.675}, {"formula": "NH3", "space_group": "P2_13", "share_of_atoms": 0.191, "formation_energy_eV_per_atom": -0.365, "structure_is_from": "the Materials Project"}], "energy_above_that_mixture_meV_per_atom": 287}, "measured": ["Measured at 294 K: a = 7.249 Å, b = 7.871 Å, c = 9.035 Å, α = 73.00°, β = 74.36° and γ = 68.16° (Acta Crystallographica E, 2006; COD 2211048). The relaxed volume is 8.3% smaller. In the measured cell, the relaxed fractional coordinates put every atom within 0.27 Å of its measured place.", "Measured: volume 10.71 Å³/atom (294 K, diffraction)."], "notes_on_the_results": {"notes": ["DFT reaches this structure both by itself and after a learned potential has taken the relaxation's first steps. No distortion of lower symmetry was looked for, except any that an order of spins or orbitals brings, so the crystal may be unstable against one.", "Its volume ends 8% smaller than in the measured structure from which it began. The calculation leaves out thermal and zero-point expansion.", "The strongest bonds, judged by their lengths, form separate C₁₀H₈ON₂ groups, and the shortest contact between those is H–H at 2.28 Å. Between atoms other than H it is C–N at 3.33 Å.", "No moments survive from a start with parallel spins.", "The band gap is indirect, from the zone-boundary point k = (0, 0.5, 0.5) to the zone-boundary point k = (0.5, 0, 0). The least direct gap lies at a point near k = (0, 0.44, 0.33). Here k is in the reciprocal axes of the conventional cell."]}, "run_times": {"relaxation_and_ground_state": ["The learned potential PET-MAD, first guess at the structure, which DFT may not use (42 atoms): 20 s on 4 vCPUs (Intel Xeon).", "r²SCAN+rVV10 single point, 2 runs (42 atoms, spin-polarised): 12 s (36 k-points) and 13 s (3×3×3 k-mesh) on 16 vCPUs (AMD EPYC).", "r²SCAN+rVV10 relaxation, 5 runs (42 atoms): from 7 s (36 k-points, 2 steps) to 28 s (3×3×3 k-mesh, 15 steps) on 16 vCPUs (AMD EPYC), summing to 87 s.", "r²SCAN+rVV10 single point with band energies, 2 runs (42 atoms, 36 k-points): 12 s (bands at 46 k-points) and 18 s (bands at 106 k-points) on 16 vCPUs (AMD EPYC).", "Together these used 39 vCPU-minutes."]}}